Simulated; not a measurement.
{"material": "amorphous SiO₂/largely crystalline HfO₂ with an oxide layer of 75% Y and 25% Tl", "family": "dipole layers between amorphous silica and largely crystalline hafnia", "design": {"dopant": "Tl", "codopant": "Y", "share": 75}, "added_cations_1e14_per_cm2": {"Tl": 1.81, "Y": 5.44}, "method": "Learned potentials made this structure. NEP89 quenched the two films, and PET-MAD relaxed them, and then, with every mass set to 25 u, melted the middle of the stack at 5000 K, held it at 3200 K for 4.5 ps, cooled it to 1400 K in 9 ps and then to 100 K, and relaxed it. r²SCAN at 500 eV (PAW, Γ point, dipole correction) then relaxed it for up to 12 steps, towards 0.12 eV/Å. Atoms tagged 0 stayed where the potentials put them, and those tagged 2 moved as one body. The undoped stacks' and crystalline oxides' values were calculated beforehand in the DFT code, with the same PAW files. A threshold shift is the vacuum step of a blank, which is the same stack with a layer of HfO₂, less this stack's.", "check_against_measurements": "This method missed its check: for six elements, differences between mean shifts were 0.32 V off, where 0.25 was allowed and predicting no change gives 0.44. That supports a large change's direction, and not its size. The other quantities are unchecked. No measured shift was compared for Tl. Measured with Y alone, in other stacks: −0.14 V for 0.1 nm of its oxide, and −0.22 V for 0.7 nm (Zheng et al., IEEE Transactions on Electron Devices, 2022).", "limits": "There is no silicon channel, gate metal or fixed charge, and the layer was put at the interface by hand. The potentials have no explicit long-range electrostatics. PET-MAD's energies favour large dipoles more than r²SCAN's do, so it probably exaggerates differences between layers. The slab's free faces can set its gap. The melt's height is fixed by an assumed volume for each oxide, which the added thickness mostly repeats.", "note": "This is one small glass. Its step scatters from glass to glass by 0.6 to 1.2 V, depending on the layer, so only the mean of many is a prediction. A state's shares are as the DFT code divides it among the atoms, and another division would give other shares.", "zero_of_the_shifts": "The blank only adds HfO₂ to HfO₂, which should shift nothing, yet its vacuum step lies 0.26 ± 0.05 V from that of the stack with no layer, for an unknown cause. So the zero of these shifts is unsure by about that much, and those from the blank were mostly more negative than the measured ones.", "threshold_shift_of_all_cells_V": {"mean": -0.614, "standard_error": 0.071, "cells": 126, "mean_from_the_stack_with_no_layer": -0.345}, "r2SCAN": {"vacuum_step_hafnia_less_silica_eV": -1.793, "slab_gap_eV": 2.099, "highest_filled_state_shares": {"O": 0.93, "Si": 0.07, "Hf": 0.0, "Tl": 0.0, "Y": 0.0}, "lowest_empty_state_shares": {"O": 0.39, "Si": 0.0, "Hf": 0.14, "Tl": 0.43, "Y": 0.04}, "threshold_shift_V": -0.068, "largest_force_left_eV_per_angstrom": 0.087, "dopants": {"Tl": {"effective_coordination_number": 4.95, "oxygen_bond_angstrom": 2.882, "share_of_its_oxygens_on_Si": 0.42, "share_of_its_oxygens_on_Hf": 0.83}, "Y": {"effective_coordination_number": 5.19, "oxygen_bond_angstrom": 2.243, "share_of_its_oxygens_on_Si": 0.56, "share_of_its_oxygens_on_Hf": 0.48}}, "Si_O_Si_bridges": 39, "oxygens_on_one_Si": 17, "O_O_bonds": 0}, "structure_from_the_learned_potentials": {"cell_angstrom": [10.5, 10.5, 29.0], "elements": "O O O O Si O Si O O O O O Si O O Si Si Si O Si Si O O O Si O Si O O Si O O O Si O O O O O Si Si O O Si O O O O O Si Si O O O O O O Si Si O Si O O O Si Si O O Si O O Si O Hf Hf O O O O O O O O O O O O Hf O O Hf Hf O O O Hf Hf O O Hf O Hf Hf O Hf Hf Hf Hf O O Hf O Hf O O O O O O O O O O Hf O O O O Hf Hf Hf Hf O O O O Hf O Hf O O Hf O O Tl Y O Y O O O O O O Tl Y Y O O O Y Y", "tags": "010011110010000101000110111100010010000011101100100010111111000110101101212112222211122112221222111211121121112222121111211121222112122222212111111111111111111111", "positions_angstrom": [[7.958, 3.794, 7.628], [6.33, 8.563, 9.897], [5.118, 6.359, 5.328], [9.864, 5.05, 6.077], [2.884, 9.69, 9.543], [1.135, 2.925, 9.986], [3.48, 5.672, 9.247], [5.691, 10.173, 11.879], [9.252, 0.925, 7.779], [0.346, 1.408, 5.646], [4.821, 5.734, 10.158], [6.62, 9.999, 7.642], [1.799, 3.466, 8.59], [5.679, 4.941, 7.417], [5.818, 0.955, 5.469], [1.568, 6.547, 14.08], [1.825, 1.175, 6.324], [9.214, 9.508, 13.307], [1.164, 7.209, 6.535], [4.845, 2.131, 6.02], [5.746, 4.946, 5.784], [6.589, 3.418, 9.659], [6.777, 2.006, 11.897], [1.703, 10.051, 6.329], [2.024, 1.976, 11.006], [8.308, 10.368, 12.296], [8.37, 6.758, 14.022], [6.838, 6.398, 13.636], [5.318, 7.782, 7.657], [0.31, 5.913, 7.109], [3.46, 8.271, 5.983], [2.363, 5.986, 10.593], [8.858, 8.914, 8.808], [5.643, 9.071, 8.591], [2.832, 8.657, 10.842], [2.117, 8.838, 8.408], [7.311, 4.863, 5.319], [4.976, 3.59, 5.268], [1.847, 2.175, 7.612], [2.095, 8.552, 6.81], [9.444, 7.447, 9.455], [8.218, 7.428, 15.499], [7.598, 0.563, 9.919], [9.296, 1.217, 6.15], [9.051, 5.304, 13.968], [3.264, 4.026, 9.041], [4.357, 10.012, 8.909], [9.771, 6.56, 8.134], [8.393, 6.722, 10.376], [6.4, 3.652, 8.101], [5.002, 7.804, 6.057], [8.697, 2.614, 5.574], [0.334, 7.766, 10.29], [8.28, 0.032, 5.6], [2.715, 0.182, 13.652], [10.46, 9.517, 17.44], [3.19, 6.573, 8.043], [8.298, 10.386, 8.662], [7.022, 0.444, 11.5], [1.57, 7.402, 12.67], [6.719, 10.214, 6.004], [3.318, 1.574, 5.746], [5.481, 2.404, 7.53], [0.968, 1.73, 12.293], [1.188, 0.594, 13.536], [8.514, 4.124, 6.131], [2.325, 0.579, 10.188], [6.064, 8.851, 5.38], [7.179, 3.416, 11.154], [8.914, 7.932, 13.042], [1.253, 4.799, 7.841], [1.714, 7.416, 11.06], [6.286, 2.373, 21.909], [1.07, 0.391, 18.365], [7.751, 2.371, 23.301], [10.206, 6.17, 17.76], [0.268, 9.848, 13.038], [1.033, 5.873, 21.912], [1.034, 9.378, 21.908], [1.036, 2.376, 21.918], [9.009, 9.386, 21.711], [3.797, 7.627, 23.668], [4.846, 0.778, 19.991], [10.441, 0.621, 20.002], [4.564, 7.055, 12.661], [6.603, 4.119, 23.731], [3.76, 9.388, 21.712], [9.158, 1.204, 15.781], [8.931, 9.914, 14.857], [3.796, 4.125, 23.678], [5.173, 7.622, 22.202], [7.756, 5.87, 23.3], [5.783, 6.865, 16.549], [1.358, 7.626, 23.721], [9.012, 2.374, 21.719], [5.167, 0.624, 22.201], [6.355, 1.152, 18.255], [8.136, 8.333, 17.797], [7.402, 5.718, 18.921], [10.417, 0.626, 22.203], [4.984, 2.622, 17.977], [3.752, 5.693, 19.606], [4.198, 9.39, 19.496], [6.609, 7.621, 23.727], [6.154, 4.567, 17.853], [6.569, 8.61, 16.447], [7.756, 9.375, 23.297], [3.668, 2.633, 19.543], [7.742, 0.66, 19.626], [2.407, 1.797, 18.279], [2.506, 5.873, 23.297], [6.283, 9.373, 21.912], [2.504, 2.375, 23.306], [9.043, 4.125, 23.675], [7.462, 2.964, 18.578], [1.352, 0.623, 23.73], [2.422, 4.234, 19.645], [4.236, 5.301, 17.795], [10.051, 7.593, 20.116], [7.344, 0.654, 16.624], [9.043, 0.623, 23.676], [8.727, 2.6, 14.501], [5.041, 4.223, 20.072], [9.85, 7.753, 16.638], [6.6, 0.624, 23.727], [2.406, 9.474, 18.85], [3.794, 0.626, 23.674], [1.355, 4.127, 23.732], [10.421, 7.626, 22.199], [9.061, 2.286, 19.485], [4.913, 6.593, 14.677], [10.42, 4.123, 22.207], [5.43, 8.748, 14.766], [9.01, 5.876, 21.715], [9.048, 7.627, 23.668], [3.763, 5.871, 21.715], [2.505, 9.378, 23.296], [3.761, 2.378, 21.72], [5.168, 4.12, 22.206], [0.42, 7.144, 15.073], [6.284, 5.869, 21.916], [9.22, 5.865, 19.501], [9.972, 4.051, 19.985], [5.472, 9.686, 17.934], [3.736, 2.561, 15.31], [8.958, 9.356, 19.465], [4.742, 4.62, 14.159], [6.412, 6.82, 11.188], [1.458, 4.976, 13.632], [3.255, 2.742, 11.654], [2.951, 6.856, 14.875], [8.706, 3.671, 11.572], [0.572, 1.319, 14.859], [6.251, 4.499, 11.932], [1.351, 4.374, 17.075], [4.161, 9.225, 12.955], [7.042, 4.064, 14.048], [9.973, 1.766, 17.668], [6.722, 4.152, 16.104], [4.695, 7.548, 20.016], [3.931, 4.757, 12.054], [10.218, 3.628, 13.105]]}, "structure_after_r2SCAN": {"cell_angstrom": [10.5, 10.5, 29.0], "elements": "O O O O Si O Si O O O O O Si O O Si Si Si O Si Si O O O Si O Si O O Si O O O Si O O O O O Si Si O O Si O O O O O Si Si O O O O O O Si Si O Si O O O Si Si O O Si O O Si O Hf Hf O O O O O O O O O O O O Hf O O Hf Hf O O O Hf Hf O O Hf O Hf Hf O Hf Hf Hf Hf O O Hf O Hf O O O O O O O O O O Hf O O O O Hf Hf Hf Hf O O O O Hf O Hf O O Hf O O Tl Y O Y O O O O O O Tl Y Y O O O Y Y", "tags": "010011110010000101000110111100010010000011101100100010111111000110101101212112222211122112221222111211121121112222121111211121222112122222212111111111111111111111", "positions_angstrom": [[7.958, 3.794, 7.628], [6.334, 8.577, 9.9], [5.118, 6.359, 5.328], [9.864, 5.05, 6.077], [2.889, 9.696, 9.52], [1.145, 2.926, 10.003], [3.496, 5.676, 9.19], [5.72, 10.186, 11.904], [9.252, 0.925, 7.779], [0.346, 1.408, 5.646], [4.84, 5.743, 10.103], [6.62, 9.999, 7.642], [1.799, 3.466, 8.59], [5.679, 4.941, 7.417], [5.818, 0.955, 5.469], [1.607, 6.569, 13.987], [1.825, 1.175, 6.324], [9.232, 9.468, 13.252], [1.164, 7.209, 6.535], [4.845, 2.131, 6.02], [5.746, 4.946, 5.784], [6.544, 3.344, 9.642], [6.821, 2.027, 11.923], [1.703, 10.051, 6.329], [2.04, 1.955, 11.001], [8.332, 10.4, 12.309], [8.355, 6.725, 13.939], [6.826, 6.355, 13.575], [5.318, 7.782, 7.657], [0.31, 5.913, 7.109], [3.46, 8.271, 5.983], [2.38, 5.984, 10.544], [8.858, 8.914, 8.808], [5.643, 9.071, 8.591], [2.878, 8.645, 10.793], [2.117, 8.838, 8.408], [7.311, 4.863, 5.319], [4.976, 3.59, 5.268], [1.847, 2.175, 7.612], [2.095, 8.552, 6.81], [9.454, 7.452, 9.445], [8.21, 7.386, 15.414], [7.606, 0.564, 9.926], [9.296, 1.217, 6.15], [9.062, 5.289, 13.825], [3.268, 4.02, 9.038], [4.357, 10.012, 8.909], [9.771, 6.56, 8.134], [8.405, 6.719, 10.361], [6.4, 3.652, 8.101], [5.002, 7.804, 6.057], [8.697, 2.614, 5.574], [0.347, 7.767, 10.281], [8.28, 0.032, 5.6], [2.748, 0.112, 13.565], [10.378, 9.834, 17.203], [3.188, 6.565, 7.994], [8.297, 10.387, 8.662], [7.042, 0.46, 11.509], [1.665, 7.454, 12.61], [6.719, 10.214, 6.004], [3.318, 1.574, 5.746], [5.481, 2.404, 7.53], [0.992, 1.706, 12.294], [1.222, 0.531, 13.491], [8.514, 4.124, 6.131], [2.305, 0.567, 10.172], [6.064, 8.851, 5.38], [7.207, 3.399, 11.089], [8.872, 7.916, 12.951], [1.253, 4.799, 7.841], [1.752, 7.418, 10.998], [6.275, 2.644, 21.658], [1.07, 0.686, 18.082], [7.74, 2.641, 23.05], [10.259, 6.469, 17.554], [0.28, 9.816, 12.964], [1.022, 6.144, 21.661], [1.022, 9.648, 21.657], [1.024, 2.647, 21.667], [8.998, 9.657, 21.46], [3.786, 7.898, 23.416], [4.836, 1.037, 19.744], [10.476, 0.895, 19.751], [4.559, 6.975, 12.633], [6.592, 4.389, 23.48], [3.749, 9.658, 21.461], [9.222, 1.214, 15.666], [8.993, 9.813, 14.834], [3.784, 4.396, 23.427], [5.162, 7.892, 21.951], [7.744, 6.141, 23.049], [5.822, 6.879, 16.548], [1.347, 7.896, 23.469], [9.0, 2.645, 21.468], [5.156, 0.894, 21.95], [6.359, 1.386, 18.023], [8.164, 8.514, 17.625], [7.413, 5.942, 18.742], [10.406, 0.897, 21.952], [4.983, 2.842, 17.732], [3.652, 5.947, 19.36], [4.163, 9.65, 19.254], [6.597, 7.892, 23.476], [6.125, 4.853, 17.663], [6.544, 8.638, 16.356], [7.744, 9.645, 23.046], [3.667, 2.9, 19.286], [7.752, 0.908, 19.382], [2.386, 2.108, 18.02], [2.494, 6.144, 23.046], [6.271, 9.643, 21.661], [2.493, 2.645, 23.055], [9.032, 4.396, 23.423], [7.426, 3.208, 18.379], [1.34, 0.894, 23.479], [2.384, 4.462, 19.508], [4.102, 5.435, 17.565], [10.078, 7.868, 19.889], [7.35, 0.871, 16.402], [9.031, 0.893, 23.425], [8.86, 2.582, 14.333], [5.015, 4.513, 19.813], [9.849, 8.009, 16.389], [6.589, 0.894, 23.475], [2.389, 9.762, 18.572], [3.782, 0.897, 23.423], [1.344, 4.398, 23.481], [10.409, 7.897, 21.948], [9.045, 2.565, 19.246], [4.937, 6.495, 14.633], [10.408, 4.393, 21.955], [5.437, 8.673, 14.684], [8.999, 6.147, 21.464], [9.036, 7.898, 23.417], [3.752, 6.142, 21.464], [2.493, 9.648, 23.045], [3.749, 2.649, 21.469], [5.156, 4.39, 21.955], [0.44, 7.226, 14.913], [6.273, 6.14, 21.664], [9.239, 6.14, 19.251], [9.962, 4.321, 19.736], [5.484, 9.869, 17.727], [3.671, 2.512, 15.126], [8.993, 9.629, 19.222], [4.736, 4.55, 14.067], [6.428, 6.808, 11.152], [1.475, 5.011, 13.509], [3.279, 2.7, 11.65], [2.973, 6.807, 14.836], [8.753, 3.645, 11.387], [0.675, 1.173, 14.88], [6.308, 4.502, 11.868], [1.37, 4.615, 16.813], [4.178, 9.148, 12.893], [7.09, 3.985, 13.953], [9.959, 2.041, 17.445], [6.758, 4.384, 15.942], [4.642, 7.803, 19.762], [3.959, 4.728, 11.971], [10.256, 3.682, 12.901]]}, "run_times": ["melt and quench of 2 cells with the learned potential PET-MAD, 64 runs (162 atoms): 1,993 to 5,493 s each on 4 vCPUs (AMD EPYC, Intel Xeon).", "r²SCAN relaxation, 126 runs (162 atoms): 98 to 1,571 s each on 16 vCPUs (AMD EPYC, Intel Xeon).", "HSE06 single point, 3 runs (162 atoms): 834 to 1,563 s each on 16 vCPUs (Intel Xeon)."]}